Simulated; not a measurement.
{"material": "Cu(111) on B-ended ReB₂(0001) (rhenium diboride structure)", "family": "metal films on borides", "design": {"metal": "Cu(111)", "substrate": "ReB2(0001):B"}, "interface": "Cu(111) on B-ended ReB₂(0001) (rhenium diboride structure)", "metal_structure": "fcc", "model": "A clean film on a clean face, at 0 K. It is strained to a common cell with at least six of its atoms to a layer, and never to a smaller one or a multiple of that, even where the two lattices match, so it usually meets the face at many different sites. The work of adhesion is the work to part them, or twice the metal's surface energy if that is less. The contact angle follows from it by the Young–Dupré equation.", "method": "r²SCAN+rVV10 with PAW at 450 eV, in the DFT code. The learned potential PET-MAD searched for the face's reconstruction and the film's placing, and DFT relaxed the lowest that it found, with the ceramic's lower half held and the film's outer layers rigid. There is no dipole correction. Each material's crystal and surface energy, and an insulator's band edges, were calculated once beforehand, and aren't among this design's timed runs.", "check_against_measurements": {"summary": "The work of adhesion was compared with published wetting, mostly read at second hand (Samsonov 1973, Passerone 2006 and 2007, and others). Nearly all is of liquid drops, whose works were divided by 0.78, the median ratio of the liquids' measured tensions to the calculated surface energies. On 18 pairs, changes were 1.21 J/m² off, against 1.36 for predicting none. All 18 were calculated to wet fully, though 13 were measured at over 90°, perhaps on oxidised faces. Each value is then twice the metal's surface energy, whatever the substrate. With one disputed pair, Cu on TiB₂, the method is no better than predicting no change. The height is unchecked. Those pairs are all on TiB₂, ZrB₂ and HfB₂, so the other borides are unchecked, as are films of Sb, Bi and compounds.", "properties": {"work of adhesion": {"bar": "missed, with an error in a change of 1.21 J/m² where at most 0.45 was allowed, and 55% of signs right where 80% were needed", "least_change_taken_as_resolved": "1.3 J/m²"}}}, "warnings": ["This face's ending names its highest atoms, or an ionic crystal's highest cation, which needn't make up its whole outer plane."], "work_of_adhesion_J_per_m2": 2.77, "work_to_part_J_per_m2": 2.77, "work_to_part_before_sides_relax_J_per_m2": 3.01, "work_to_part_by_PET_MAD_J_per_m2": 2.39, "given_back_as_sides_relax_J_per_m2": {"film": 0.08, "ceramic": 0.17}, "contact_angle_degrees": 60, "metal_surface_energy_J_per_m2": 1.85, "ceramic_surface_energy_mean_of_both_faces_J_per_m2": 4.27, "first_layer_above_highest_ceramic_atom_angstrom": 1.77, "first_layer_to_nearest_ceramic_atom": {"Cu–Re": {"least_angstrom": 3.69, "mean_angstrom": 3.82, "film_atoms": 9, "film_atoms_near_the_least": 9, "near_means_within_angstrom": 0.35}, "Cu–B": {"least_angstrom": 2.11, "mean_angstrom": 2.16, "film_atoms": 9, "film_atoms_near_the_least": 9, "near_means_within_angstrom": 0.35}}, "in_the_top_angstrom_of_a_cell_of_the_bare_face": "2 B", "area_angstrom2": 50.9, "film_principal_strains": [0.0148, 0.0148], "angle_as_laid_between_film_shortest_in_plane_bond_and_face_shortest_repeat_degrees": 19.1, "k_mesh": [4, 4, 1], "crystals": ["ReB₂ is indexed in P63/mmc, with a = 2.897 Å, c = 7.457 Å, as DFT relaxed it. It started from the Crystallography Open Database's entry 2310090, which PET-MAD relaxed first."], "structure_relaxed_by_PET_MAD": {"cell_angstrom": [[1.449, -7.527, 0.0], [7.243, -2.509, 0.0], [0.0, 0.0, 31.861]], "elements": ["Re", "Re", "Re", "Re", "Re", "Re", "Re", "B", "B", "B", "B", "B", "B", "B", "B", "B", "B", "B", "B", "B", "B", "Re", "Re", "Re", "Re", "Re", "Re", "Re", "B", "B", "B", "B", "B", "B", "B", "B", "B", "B", "B", "B", "B", "B", "Re", "Re", "Re", "Re", "Re", "Re", "Re", "B", "B", "B", "B", "B", "B", "B", "B", "B", "B", "B", "B", "B", "B", "Re", "Re", "Re", "Re", "Re", "Re", "Re", "B", "B", "B", "B", "B", "B", "B", "B", "B", "B", "B", "B", "B", "B", "Cu", "Cu", "Cu", "Cu", "Cu", "Cu", "Cu", "Cu", "Cu", "Cu", "Cu", "Cu", "Cu", "Cu", "Cu", "Cu", "Cu", "Cu", "Cu", "Cu", "Cu", "Cu", "Cu", "Cu", "Cu", "Cu", "Cu", "Cu", "Cu", "Cu", "Cu", "Cu", "Cu", "Cu", "Cu", "Cu"], "positions_angstrom": [[5.794, -6.691, 5.5], [2.897, -6.691, 5.5], [4.346, -4.182, 5.5], [1.448, -4.182, 5.5], [2.897, -1.673, 5.5], [7.243, -4.182, 5.5], [7.243, -9.2, 5.5], [4.346, -5.854, 6.897], [1.449, -5.854, 6.897], [2.897, -3.345, 6.897], [7.243, -5.854, 6.897], [1.449, -0.836, 6.897], [5.794, -3.345, 6.897], [5.794, -8.364, 6.897], [5.794, -6.691, 7.626], [2.897, -6.691, 7.626], [4.346, -4.182, 7.626], [1.448, -4.182, 7.626], [2.897, -1.673, 7.626], [7.243, -4.182, 7.626], [7.243, -9.2, 7.626], [4.346, -5.854, 9.138], [1.449, -5.854, 9.138], [2.897, -3.345, 9.138], [7.243, -5.854, 9.138], [1.449, -0.836, 9.138], [5.794, -3.345, 9.138], [5.794, -8.364, 9.138], [5.794, -6.691, 10.646], [2.897, -6.691, 10.646], [4.346, -4.182, 10.646], [1.449, -4.182, 10.646], [2.897, -1.673, 10.646], [7.243, -4.182, 10.646], [7.243, -9.2, 10.646], [4.346, -5.854, 11.371], [1.449, -5.854, 11.371], [2.897, -3.345, 11.371], [7.243, -5.854, 11.371], [1.449, -0.836, 11.371], [5.794, -3.345, 11.371], [5.794, -8.364, 11.371], [5.795, -6.692, 12.892], [2.898, -6.692, 12.889], [4.347, -4.183, 12.888], [1.449, -4.183, 12.888], [2.898, -1.673, 12.888], [7.243, -4.182, 12.889], [7.244, -9.201, 12.889], [4.344, -5.857, 14.392], [1.447, -5.858, 14.39], [2.896, -3.347, 14.382], [7.241, -5.856, 14.392], [1.446, -0.837, 14.39], [5.794, -3.346, 14.39], [5.794, -8.366, 14.392], [5.793, -6.693, 15.1], [2.892, -6.694, 15.09], [4.345, -4.181, 15.089], [1.449, -4.186, 15.089], [2.893, -1.675, 15.089], [7.242, -4.181, 15.09], [7.244, -9.204, 15.09], [4.338, -5.857, 16.612], [1.443, -5.862, 16.611], [2.895, -3.347, 16.593], [7.243, -5.85, 16.613], [1.443, -0.832, 16.61], [5.8, -3.347, 16.611], [5.797, -8.37, 16.612], [4.365, -7.543, 18.201], [1.446, -7.534, 18.375], [2.896, -5.032, 18.362], [7.243, -7.507, 18.207], [1.442, -2.511, 18.37], [5.771, -5.034, 18.203], [4.349, -2.509, 18.367], [2.912, -6.712, 18.253], [7.246, -9.182, 18.256], [1.462, -4.171, 18.153], [5.793, -6.695, 18.378], [7.221, -4.196, 18.251], [4.324, -4.18, 18.157], [2.901, -1.697, 18.151], [9.567, -11.227, 20.178], [7.206, -10.23, 20.176], [12.006, -11.988, 20.227], [9.254, -8.682, 20.172], [6.768, -7.777, 20.237], [11.598, -9.525, 20.235], [10.144, -13.717, 20.231], [7.668, -12.838, 20.239], [12.573, -14.47, 20.232], [10.59, -12.28, 22.254], [8.161, -11.431, 22.253], [13.019, -13.102, 22.254], [10.121, -9.796, 22.251], [7.726, -8.916, 22.254], [12.543, -10.61, 22.272], [11.093, -14.797, 22.254], [8.67, -13.94, 22.275], [13.488, -15.631, 22.275], [11.562, -13.392, 24.305], [9.147, -12.556, 24.305], [6.733, -11.719, 24.305], [11.079, -10.883, 24.305], [8.664, -10.046, 24.305], [6.25, -9.21, 24.305], [10.596, -8.374, 24.305], [8.182, -7.537, 24.305], [5.767, -6.701, 24.305], [9.63, -11.162, 26.361], [7.216, -10.325, 26.361], [12.045, -11.998, 26.361], [9.147, -8.652, 26.361], [6.733, -7.816, 26.361], [11.562, -9.489, 26.361], [10.113, -13.671, 26.361], [7.699, -12.834, 26.361], [12.528, -14.507, 26.361]]}, "structure_relaxed_by_DFT": {"cell_angstrom": [[1.449, -7.527, 0.0], [7.243, -2.509, 0.0], [0.0, 0.0, 31.861]], "elements": ["Re", "Re", "Re", "Re", "Re", "Re", "Re", "B", "B", "B", "B", "B", "B", "B", "B", "B", "B", "B", "B", "B", "B", "Re", "Re", "Re", "Re", "Re", "Re", "Re", "B", "B", "B", "B", "B", "B", "B", "B", "B", "B", "B", "B", "B", "B", "Re", "Re", "Re", "Re", "Re", "Re", "Re", "B", "B", "B", "B", "B", "B", "B", "B", "B", "B", "B", "B", "B", "B", "Re", "Re", "Re", "Re", "Re", "Re", "Re", "B", "B", "B", "B", "B", "B", "B", "B", "B", "B", "B", "B", "B", "B", "Cu", "Cu", "Cu", "Cu", "Cu", "Cu", "Cu", "Cu", "Cu", "Cu", "Cu", "Cu", "Cu", "Cu", "Cu", "Cu", "Cu", "Cu", "Cu", "Cu", "Cu", "Cu", "Cu", "Cu", "Cu", "Cu", "Cu", "Cu", "Cu", "Cu", "Cu", "Cu", "Cu", "Cu", "Cu", "Cu"], "positions_angstrom": [[5.794, -6.691, 5.5], [2.897, -6.691, 5.5], [4.346, -4.182, 5.5], [1.448, -4.182, 5.5], [2.897, -1.673, 5.5], [7.243, -4.182, 5.5], [7.243, -9.2, 5.5], [4.346, -5.854, 6.897], [1.449, -5.854, 6.897], [2.897, -3.345, 6.897], [7.243, -5.854, 6.897], [1.449, -0.836, 6.897], [5.794, -3.345, 6.897], [5.794, -8.364, 6.897], [5.794, -6.691, 7.626], [2.897, -6.691, 7.626], [4.346, -4.182, 7.626], [1.448, -4.182, 7.626], [2.897, -1.673, 7.626], [7.243, -4.182, 7.626], [7.243, -9.2, 7.626], [4.346, -5.854, 9.138], [1.449, -5.854, 9.138], [2.897, -3.345, 9.138], [7.243, -5.854, 9.138], [1.449, -0.836, 9.138], [5.794, -3.345, 9.138], [5.794, -8.364, 9.138], [5.794, -6.691, 10.646], [2.897, -6.691, 10.646], [4.346, -4.182, 10.646], [1.449, -4.182, 10.646], [2.897, -1.673, 10.646], [7.243, -4.182, 10.646], [7.243, -9.2, 10.646], [4.346, -5.854, 11.371], [1.449, -5.854, 11.371], [2.897, -3.345, 11.371], [7.243, -5.854, 11.371], [1.449, -0.836, 11.371], [5.794, -3.345, 11.371], [5.794, -8.364, 11.371], [5.794, -6.691, 12.868], [2.896, -6.691, 12.864], [4.346, -4.181, 12.865], [1.448, -4.183, 12.865], [2.896, -1.672, 12.865], [7.243, -4.182, 12.864], [7.242, -9.2, 12.864], [4.346, -5.855, 14.378], [1.448, -5.856, 14.38], [2.897, -3.345, 14.367], [7.242, -5.855, 14.378], [1.446, -0.835, 14.38], [5.796, -3.344, 14.38], [5.794, -8.362, 14.379], [5.794, -6.69, 15.09], [2.891, -6.69, 15.066], [4.344, -4.175, 15.065], [1.453, -4.184, 15.065], [2.892, -1.675, 15.065], [7.245, -4.177, 15.066], [7.244, -9.204, 15.066], [4.328, -5.844, 16.585], [1.432, -5.857, 16.583], [2.896, -3.346, 16.568], [7.26, -5.846, 16.585], [1.454, -0.822, 16.583], [5.805, -3.358, 16.584], [5.793, -8.384, 16.586], [4.363, -7.524, 18.161], [1.447, -7.529, 18.386], [2.886, -5.01, 18.396], [7.23, -7.514, 18.163], [1.461, -2.506, 18.406], [5.788, -5.037, 18.162], [4.34, -2.522, 18.397], [2.898, -6.685, 18.203], [7.235, -9.201, 18.205], [1.454, -4.157, 18.118], [5.793, -6.691, 18.445], [7.248, -4.187, 18.2], [4.321, -4.188, 18.12], [2.912, -1.69, 18.117], [9.507, -11.276, 20.198], [7.197, -10.146, 20.197], [11.977, -11.986, 20.216], [9.33, -8.714, 20.196], [6.799, -7.74, 20.223], [11.616, -9.563, 20.222], [10.163, -13.744, 20.219], [7.627, -12.828, 20.225], [12.591, -14.441, 20.22], [10.599, -12.283, 22.245], [8.143, -11.426, 22.248], [13.021, -13.098, 22.246], [10.137, -9.819, 22.248], [7.748, -8.897, 22.248], [12.568, -10.614, 22.253], [11.104, -14.793, 22.246], [8.679, -13.92, 22.254], [13.481, -15.638, 22.255], [11.568, -13.386, 24.282], [9.154, -12.549, 24.282], [6.74, -11.713, 24.282], [11.086, -10.877, 24.282], [8.671, -10.04, 24.282], [6.257, -9.204, 24.282], [10.603, -8.368, 24.282], [8.188, -7.531, 24.282], [5.774, -6.695, 24.282], [9.637, -11.156, 26.337], [7.223, -10.319, 26.337], [12.051, -11.992, 26.337], [9.154, -8.646, 26.337], [6.74, -7.81, 26.337], [11.568, -9.483, 26.337], [10.12, -13.665, 26.337], [7.706, -12.828, 26.337], [12.534, -14.501, 26.337]]}, "notes_on_the_results": {"warnings": ["The ceramic's top, from which the height is taken, is at its highest B, and 0.21 Å above the bare face's. Of the atoms in its outer 1 Å, 5 of 14 B have risen by 0.15 to 0.25 Å. The rest have kept their heights within 0.1 Å."]}, "run_times": ["search of a film's placings with PET-MAD (120 atoms): 53 s on 16 vCPUs (AMD EPYC).", "r²SCAN+rVV10 relaxation of a slab, 5 runs (36 to 120 atoms): 79 to 656 s each on 16 vCPUs (AMD EPYC, Intel Xeon)."]}